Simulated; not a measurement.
{"formula": "InGa2Te3", "space_group": "C2/m", "property": "point defect", "of": {"defect": "O on Te's site", "site": ["Te", "4i", 0.4665, 0, 0.6842]}, "method": {"name": "r²SCAN+rVV10 supercell at one k-point, searched from several starting structures in PBEsol, corrected for its size, and set against HSE06's band edges", "program": "VASP 6.6.1, with our DFT code for the band edges and the permittivity, and pydefect 0.10.1 for the correction"}, "notes": ["Charges from +2 to −2 were calculated, in a supercell of 48 atoms whose images lie 10.9 Å apart. There, at one mean-value k-point, away from Γ, VASP relaxed 19 defect structures with PBEsol, and then, with r²SCAN+rVV10, the best at each charge that the defect held. A relaxation stops, often at its first step in the second functional, once it is predicted to gain under 4 meV more in the first or 8 meV in the second, and that gain is counted. One that runs out of steps may have up to 50 meV left. The size correction (after Kumagai and Oba) uses a static permittivity of 8.2 to 12.7 by axis. Of three sites it is on the one that is lowest at a charge of 0, by 0.03 and 0.07 eV in PBEsol. Its other charges were started only there, and on another site its levels may differ.", "O₂ is taken as no richer than at 1000 K and 1 bar, and all else is at 0 K.", "The remaining notes are on the crystal's structure and ground state.", "The gap in r²SCAN+rVV10 is typically 20 to 30% too narrow, by our tests."], "caution": "Some of these results are doubtful; see the notes after them.", "structure": {"cell": {"a": 17.896, "b": 4.152, "c": 10.808, "beta": 105.94}, "sites": [["In", "4i", 0.1398, 0, 0.4216], ["Ga", "4i", 0.243, 0, 0.2928], ["Ga", "4i", 0.4387, 0, 0.9159], ["Te", "4i", 0.1509, 0, 0.0534], ["Te", "4i", 0.1604, 0, 0.6903], ["Te", "4i", 0.4665, 0, 0.6842]], "relaxed_in": "r²SCAN+rVV10", "starting_structure": "a calculated one, made by putting other elements into a structure from the Materials Project or the Crystallography Open Database and relaxing it with the learned potential PET-OMat"}, "values": {"host_band_gap_eV": 1.61, "stable_charges": [0, -2], "further_charges_may_be_stable": true, "transition_levels": [{"charges": "0/-2", "above_valence_band_eV": 1.4, "below_conduction_band_eV": 0.22}], "formation_energy_with_fermi_level_at_valence_band_top_eV": {"0": 1.38, "-1": 2.79, "-2": 4.17}, "formation_energy_with_fermi_level_in_mid_gap_eV": 1.38, "growth_for_these_energies": {"favours_the_defect": "most", "chemical_potentials_from_elements_at_0_K_eV": {"O": -3.55, "Te": -0.79}, "in_equilibrium_with": ["the phases into which the crystal would decompose, in its place", "solid GaTe from the Materials Project", "solid GaO from our own calculations"]}, "capture_of_a_carrier": {"charge_before": -2, "captures": "hole", "zero_phonon_line_eV": 1.38, "relaxation_energy_eV": 0.29, "mean_phonon_energy_meV": 16, "huang_rhys_factor": 18.0, "classical_barrier_to_nonradiative_capture_eV": 1.05, "emission_peak_if_radiative_eV": 1.1, "emission_width_at_300_K_eV": 0.29}}, "ground_state": {"method": "r²SCAN+rVV10", "program": "our DFT code", "energy_above_hull_meV_per_atom": 18, "magnetic_order": "none"}, "notes_on_the_results": {"notes": ["Aligned by the mean electrostatic potential, HSE06's valence-band top lies 0.16 eV below r²SCAN+rVV10's, and its conduction-band bottom 0.22 eV above r²SCAN+rVV10's, whose gap is 1.23 eV with the supercell's settings. These values leave out spin–orbit coupling, which narrows the ground state's gap by 0.06 eV. Unless it is said below, a deep level stays put while those edges move, so its depth changes by that edge's shift.", "The level (0/−2) takes more than one electron at once, but there the charge −1 lies 0.01 eV higher, so near that a negative U isn't shown.", "At a charge of 0, it has 1 Ga at 1.91 Å and 2 In at 2.21 Å, where Te had 1 Ga at 2.68 Å and 2 In at 2.84 Å, and lies 1.0 Å off the site. At a charge of −2, it has 1 Ga at 1.85 Å and 2 In at 2.25 Å, where Te had 1 Ga at 2.68 Å and 2 In at 2.84 Å, and lies 1.0 Å off the site.", "These energies put the crystal 18 meV per atom above its competing phases of other formulas, which is within the functional's error, so it is taken as level with them, which narrows the chemical potentials' range or fixes them.", "At a charge of −2 the defect can capture a hole from the valence-band top, which frees 1.38 eV. The atoms then move, by 7.6 amu^½ Å in mass-weighted distance, and give 0.29 eV to phonons, so the emission peaks at 1.10 eV. Of that relaxation, 0.03 eV is the correction for the cell's size, mostly for the ions' polarisation beyond it. The motion and its forces are only those within the cell. By the forces that set off that motion, the phonons' mean energy is 16 meV, and so the Huang–Rhys factor is 18. That makes the band 0.16 eV wide at half its height in the cold, and 0.29 eV at 300 K. The two states' parabolas cross 1.1 eV up, which is the classical barrier to capture without light. Any error in HSE06's gap passes into these energies. This capture is at the level (−1/−2), 1.38 eV above the valence-band top and 0.23 eV below the conduction-band bottom. That isn't among the levels above, since the state at a charge of −1 misses being stable by 0.01 eV where it comes nearest. In that state, with one unpaired electron, it has 1 Ga at 1.90 Å and 2 In at 2.21 Å, where Te had 1 Ga at 2.68 Å and 2 In at 2.84 Å, and lies 0.9 Å off the site. Stiff modes rule the phonons' mean energy, so the Huang–Rhys factor is a lower bound. In our tests in GaN, this method's emission peaks were 0.15 to 0.9 eV too low.", "That near the conduction-band bottom, and at so high a charge, (0/−2) may not lie in the gap at all, given the error of the correction for the cell's size.", "These numbers aren't settled, and are only for information. With the Fermi level at the valence-band top, the formation energy came out at 4.86 eV at a charge of +2.", "The level (0/−2) lies inside r²SCAN's own conduction band, and would leave the gap if it moved with that edge to HSE06's. An electron that might trap itself beside it wasn't sought. Only the nearest neighbours are listed, so longer bonds may be left out."], "on_the_method": {"known_error": "This sort of defect wasn't checked systematically, but donors' levels deeper than 0.1 eV were 0.4 eV from measured ones on average, and anion vacancies' 0.6 eV; formation energies were 0.5 eV off for Schottky and Frenkel pairs, nearly all in halides, and a like calculation of neutral oxygen vacancies was 0.8 eV off."}}, "run_times": {"this_property": ["Our DFT code, r²SCAN single point, 2 runs (12 atoms): 10 s (24 k-points) and 35 s (120 k-points) on 4 vCPUs (Intel Xeon).", "Our DFT code, r²SCAN single point with band energies, 4 runs (12 atoms, 24 k-points): from 15 s (bands at 12 k-points) to 30 s (bands at 41 k-points) on 4 vCPUs (Intel Xeon), summing to 86 s.", "Our DFT code, HSE06 single point with band energies (12 atoms, 60 k-points, bands at 6 k-points): 4.6 min on 32 vCPUs (Intel Xeon).", "Our DFT code, r²SCAN single point with band energies (12 atoms, 60 k-points, bands at 4 k-points): 15 s on 4 vCPUs (Intel Xeon 6975P-C).", "Our DFT code, r²SCAN DFPT Γ-point phonons, permittivity and Born charges with their ground state (12 atoms, 60 k-points, further k-points of its own for the field's response): 2.4 min on 16 vCPUs (AMD EPYC).", "pydefect, finite-size charge corrections, 19 runs: 2 to 3 s each on 4 vCPUs (Intel Xeon), summing to 39 s.", "Its runs, timed or not, include those on the perfect crystal, and any on an element, but not those behind its hull of competing phases."]}}